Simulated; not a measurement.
{"formula": "Sr9Bi3N2", "space_group": "P-3m1", "property": "relaxed structure and formation energy", "method": {"name": "r²SCAN+rVV10", "program": "our DFT code"}, "notes": ["A learned potential took the relaxation's first steps, and DFT finished it. No distortion of lower symmetry was looked for, except any that an order of spins or orbitals brings, so the crystal may be unstable against one.", "The values with spin–orbit coupling rest on a further run, with no atom moved. All the others leave it out. In our tests on six compounds, our DFT code and VASP differed by 0.01 eV per atom on average in the coupling's effect on the formation energy.", "The hull is built from a list of measured and predicted phases of these elements, in the same method. Most of those were relaxed by a learned potential and then loosely by DFT, which in a few left the potential's cell as it was.", "Without spin–orbit coupling, which lowers free atoms of Tl, Pb, Bi and Po, the cohesive energy is too high.", "The states at the Fermi level are averaged over about 0.1 eV.", "A label such as Sr1 counts that element's sites, in the structure's order.", "The formation energy is relative to fcc Sr (ferromagnetic in r²SCAN+rVV10, unlike the real metal; the moments lower that metal by about 8 meV per Sr atom), rhombohedral Bi and N₂ molecules.", "Our list of phases has no other structure of this formula, so none was compared."], "structure": {"cell": {"a": 7.443, "c": 9.118}, "sites": [["Sr", "3e", 0.5, 0, 0], ["Sr", "6i", 0.1729, 0.8271, 0.3244], ["Bi", "1a", 0, 0, 0], ["Bi", "2d", "1/3", "2/3", 0.666], ["N", "2d", "1/3", "2/3", 0.1684]], "relaxed_in": "r²SCAN+rVV10", "before_relaxation": {"source": "a calculated one from the Alexandria database", "space_group": "P-3m1", "cell": {"a": 7.54, "c": 9.236}, "sites": [["Sr", "3e", 0.5, 0, 0], ["Sr", "6i", 0.1733, 0.8267, 0.3238], ["Bi", "1a", 0, 0, 0], ["Bi", "2d", "1/3", "2/3", 0.6669], ["N", "2d", "1/3", "2/3", 0.1695]]}}, "values": {"formation_energy_eV_per_atom": -0.955, "energy_above_hull_meV_per_atom": 46, "cohesive_energy_eV_per_atom": 3.44, "band_gap_eV": 0.0, "states_at_fermi_level_per_eV_per_atom": 0.22, "unenhanced_sommerfeld_coefficient_mJ_per_K2_per_mol_of_atoms": 0.52, "density_g_per_cm3": 5.48, "volume_Å3_per_atom": 31.25, "magnetic_order": "none", "formation_energy_with_spin_orbit_eV_per_atom": -0.937, "band_gap_with_spin_orbit_eV": 0.0, "states_at_fermi_level_with_spin_orbit_per_eV_per_atom": 0.22, "dimensions_of_bonding": 3, "is_polar": false, "nearest_neighbours_Å": {"Sr–N": 2.51, "Sr–Bi": 3.7}, "neighbours": {"Sr1": "2 N at 2.64 Å (180° apart), 8 Sr (4 at 3.63 and 4 at 3.72 Å) and 4 Bi (2 at 3.72 and 2 at 3.73 Å)", "Sr2": "1 N at 2.51 Å, 4 Sr (2 at 3.58 and 2 at 3.63 Å) and 4 Bi (1 at 3.70, 2 at 3.72 and 1 at 3.74 Å)", "Bi1": "12 Sr (6 at 3.70 and 6 at 3.72 Å) [cuboctahedron]", "Bi2": "12 Sr (6 at 3.72, 3 at 3.73 and 3 at 3.74 Å) [cuboctahedron]", "N": "6 Sr (3 at 2.51 and 3 at 2.64 Å) [NSr₆ octahedron]"}, "lowest_mixture_of_other_formulas": [{"formula": "Sr3BiN", "space_group": "Pm-3m", "share_of_atoms": 0.714, "formation_energy_eV_per_atom": -1.11, "structure_is_from": "the Materials Project"}, {"formula": "Sr5Bi3", "space_group": "P6_3/mcm", "share_of_atoms": 0.191, "formation_energy_eV_per_atom": -1.096, "structure_is_from": "the Materials Project"}, {"formula": "Sr", "share_of_atoms": 0.095}], "energy_above_that_mixture_meV_per_atom": 46}, "notes_on_the_results": {"notes": ["The relaxed crystal is itself among the listed phases, one from Alexandria.", "No moments survive from a start with parallel spins."], "on_the_method": {"known_error": "On compounds with a large volume per atom in our tests, it missed measured formation enthalpies by 0.06 eV per atom and volumes by 1.7% on average. Its competing phases and elements may have used any of our builds. Put on one zero, their energies agreed within 0.13 meV per atom in nine of ten, but about one magnetic run in fifty ended in another state."}}, "run_times": {"relaxation_and_ground_state": ["The learned potential PET-MAD, first guess at the structure, which DFT may not use (14 atoms): 17 s on 4 vCPUs (Intel Xeon).", "Our DFT code, r²SCAN+rVV10 single point, 2 runs (14 atoms): 16 s (100 k-points, light settings) and 19 s (18 k-points, spin-polarised) on 4 vCPUs (AMD EPYC).", "Our DFT code, r²SCAN+rVV10 single point, 2 runs (14 atoms): 9 s (100 k-points, spin-polarised, light settings) and 12 s (288 k-points) on 16 vCPUs (AMD EPYC).", "Our DFT code, r²SCAN+rVV10 relaxation (14 atoms, 100 k-points, 5 steps): 12 s on 16 vCPUs (AMD EPYC).", "Our DFT code, r²SCAN+rVV10 single point with band energies (14 atoms, 135 k-points, bands at 74 k-points): 15 s on 16 vCPUs (AMD EPYC).", "Our DFT code, r²SCAN+rVV10 single point with density of states (14 atoms, 4×4×4 k-mesh, 8×8×8 k-mesh for the density of states): 13 s on 16 vCPUs (AMD EPYC).", "Our DFT code, r²SCAN+rVV10+SOC single point with density of states (14 atoms, 4×4×4 k-mesh, 8×8×8 k-mesh for the density of states): 35 s on 16 vCPUs (AMD EPYC).", "Together these used 29 vCPU-minutes."]}}